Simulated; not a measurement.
{"material": "KTaO₃/LaSc₀.₇₅In₀.₂₅O₃ on KTaO₃(001)", "family": "junctions of perovskite oxides", "design": {"substrate": "KTaO3", "face": "001", "first": "KTaO3", "second": "LaSc0.75In0.25O3"}, "junction": "KTaO₃/LaSc₀.₇₅In₀.₂₅O₃ on KTaO₃(001)", "structure": "perovskite", "substrate": "KTaO₃", "face": "(001)", "method": {"program": "dft", "version": "0.2.0 for most permittivities and relaxations of superlattices", "settings": "PAW at 520 eV. Each layer is relaxed in r²SCAN as a strained bulk crystal. Its band edges are those of a dielectric-dependent hybrid, which is PBE0 with its share of exact exchange set once to the inverse of the layer's electronic permittivity in r²SCAN. r²SCAN adds the shifts from a finer k-mesh and from spin–orbit coupling. The potentials at the atoms of an r²SCAN superlattice line up the two layers, whose middles are held while the interfaces relax, and the barriers are the mean of its two interfaces'."}, "check_against_measurements": {"summary": "The barrier for holes was compared with five measured junctions (Schafranek et al., 2011; Treske et al., 2015; Baniecki et al., 2017; Kim et al., 2019; Hoffmann et al., 2026), which are too few for a verdict. Two of the five are photoemission values that their authors think 0.3 and 0.4 eV too small, and two more junctions were left out since laboratories disagree. Its mean error was 0.58 eV in a value, more than the measured values' mean size of 0.34 eV, and 0.43 eV in a change between two junctions, which beats predicting no change (0.73 eV) only through one of the five. Two barriers calculated as 1.1 eV were measured as 0.16 and 0.30 eV, and one calculated as −0.54 eV as 0.15 eV. HSE06, which hadn't been chosen beforehand, did better on the same five, with 0.37 eV in a value and 0.16 eV in a change. The barrier for electrons did worse than predicting no change, with a mean error of 1.2 eV on six junctions, whose values were derived from valence offsets and gaps, or from tunnelling fits that their authors call underestimates (Kim et al., 2017 and 2019; Cho et al., 2021). Alloys and the gaps are unchecked.", "properties": {"barrier for holes": {"bar": "missed, with too few cases, an error in a change of 0.43 eV, against a bar of 0.35 and 0.73 for predicting no change, and an error in a value of 0.58 eV, against a bar of 0.17", "least_change_taken_as_resolved": "0.75 eV"}}, "failed": {"barrier for electrons": "an error in a change of 0.83 eV, against a bar of 0.13 and 0.27 for predicting no change"}}, "warnings": "An alloy is one small ordered cell, the interfaces are undoped, and the atoms don't vibrate. Whether a layer could be grown, or would relax its strain, separate or take another structure, is untested. Each bulk layer keeps a centre of inversion, so a ferroelectric is calculated unpolarised. The superlattice's free planes can polarise. In five junctions with a titanate, barring their moves in the plane changed the r²SCAN line-up by up to 0.05 eV. Relaxed in the DFT code's r²SCAN, eleven alloys' lattice constants lay from 0.1% below to 0.8% above the interpolated ones, so an alloy's strains can be out by that much. Two B cations in equal amounts are in rock-salt order, whose gap may be far from a random alloy's. The layers share an AO plane at one interface and a BO₂ plane at the other, and the barriers are the mean of the two. Those planes leave no charge even where the cations' valences differ, so any electron gas is left out.", "definitions": "The barrier for electrons is the second layer's conduction edge less the first's, and that for holes is the first's valence edge less the second's. Of the four methods, the last is the result, and the only one that the check against measurements speaks of. The substrate only sets the lattice in the plane. Strain is positive under tension, against a lattice that in an alloy is interpolated linearly between calculated ones.", "barriers_from_the_first_layer_into_the_second_eV": {"r²SCAN": {"electrons": 2.27, "holes": -0.249}, "HSE06": {"electrons": 2.7, "holes": -0.25}, "dielectric-dependent hybrid": {"electrons": 2.691, "holes": -0.164}, "that hybrid with spin–orbit coupling": {"electrons": 2.845, "holes": -0.167}}, "calculated_alignment": "staggered (type II)", "layers": [{"material": "KTaO₃", "is_an_ordered_model_of_an_alloy": false, "strains_along_the_cell_vectors_in_the_plane_percent": [0.0, 0.0], "principal_strains_in_the_plane_percent": [0.0, 0.0], "strain_along_the_growth_percent": -0.0, "mean_bonds_A": {"Ta–O": 1.995}, "mean_B_O_B_angles_degrees": {"in the plane": 180.0, "across the plane": 180.0}, "electronic_permittivity_r2scan": 4.91, "share_of_exact_exchange": 0.204, "orbitals_of_the_edges_r2scan": {"valence": {"O 2p": 1.0}, "conduction": {"Ta 5d": 1.0}}, "gap_eV": {"r²SCAN": 2.626, "HSE06": 3.579, "dielectric-dependent hybrid": 3.922, "that hybrid with spin–orbit coupling": 3.775}, "structure_before_relaxing_A": {"symbols": ["O", "O", "O", "O", "O", "O", "O", "O", "O", "O", "O", "O", "Ta", "Ta", "Ta", "Ta", "K", "K", "K", "K"], "cell": [[5.643, 0.0, 0.0], [0.0, 5.643, 0.0], [0.0, 0.0, 7.98]], "positions": [[1.269675, 1.551825, -0.19951], [4.091175, 1.269675, 0.19951], [1.551825, 4.373325, -0.19951], [4.373325, 4.091175, 0.19951], [0.282136, 0.0, 1.995], [2.539364, 2.8215, 1.995], [1.269675, 1.551825, 4.18951], [4.091175, 1.269675, 3.79049], [1.551825, 4.373325, 4.18951], [4.373325, 4.091175, 3.79049], [-0.282136, 0.0, 5.985], [3.103636, 2.8215, 5.985], [0.0, 0.0, 0.0], [2.8215, 2.8215, 0.0], [0.0, 0.0, 3.99], [2.8215, 2.8215, 3.99], [2.8215, 0.0, 1.995], [0.0, 2.8215, 1.995], [2.8215, 0.0, 5.985], [0.0, 2.8215, 5.985]]}, "structure_after_relaxing_A": {"symbols": ["O", "O", "O", "O", "O", "O", "O", "O", "O", "O", "O", "O", "Ta", "Ta", "Ta", "Ta", "K", "K", "K", "K"], "cell": [[5.643, 0.0, 0.0], [0.0, 5.643, 0.0], [0.0, 0.0, 7.979833]], "positions": [[1.410542, 1.410984, 7.979311], [4.232042, 1.410516, 0.000522], [1.410958, 4.232484, 7.979311], [4.232458, 4.232016, 0.000522], [0.000791, -5.2e-05, 1.994958], [2.820709, 2.821448, 1.994958], [1.410542, 1.410984, 3.990439], [4.232042, 1.410516, 3.989395], [1.410958, 4.232484, 3.990439], [4.232458, 4.232016, 3.989395], [5.642209, 5.2e-05, 5.984875], [2.822291, 2.821552, 5.984875], [0.0, -0.0, 0.0], [2.8215, 2.8215, 0.0], [0.0, -0.0, 3.989917], [2.8215, 2.8215, 3.989917], [2.821659, -0.000217, 1.994958], [-0.000159, 2.821283, 1.994958], [2.821341, 0.000217, 5.984875], [0.000159, 2.821717, 5.984875]]}}, {"material": "LaSc₀.₇₅In₀.₂₅O₃", "is_an_ordered_model_of_an_alloy": true, "strains_along_the_cell_vectors_in_the_plane_percent": [-2.01, -2.01], "principal_strains_in_the_plane_percent": [-2.01, -2.01], "strain_along_the_growth_percent": 1.8, "mean_bonds_A": {"In–O": 2.142, "Sc–O": 2.09}, "mean_B_O_B_angles_degrees": {"in the plane": 147.2, "across the plane": 149.1}, "electronic_permittivity_r2scan": 4.58, "share_of_exact_exchange": 0.218, "orbitals_of_the_edges_r2scan": {"valence": {"O 2p": 0.937, "In 4d": 0.022, "La 5p": 0.014, "La 5d": 0.014, "La 4f": 0.006}, "conduction": {"O 2p": 0.032, "Sc 3d": 0.587, "La 5d": 0.086, "La 4f": 0.294}}, "gap_eV": {"r²SCAN": 4.647, "HSE06": 6.03, "dielectric-dependent hybrid": 6.45, "that hybrid with spin–orbit coupling": 6.453}, "structure_before_relaxing_A": {"symbols": ["O", "O", "O", "O", "O", "O", "O", "O", "O", "O", "O", "O", "In", "Sc", "Sc", "Sc", "La", "La", "La", "La"], "cell": [[5.643, 0.0, 0.0], [0.0, 5.643, 0.0], [0.0, 0.0, 8.24505]], "positions": [[1.269675, 1.551825, -0.206112], [4.091175, 1.269675, 0.206112], [1.551825, 4.373325, -0.206112], [4.373325, 4.091175, 0.206112], [0.282169, 0.0, 2.061263], [2.539331, 2.8215, 2.061263], [1.269675, 1.551825, 4.328638], [4.091175, 1.269675, 3.916413], [1.551825, 4.373325, 4.328638], [4.373325, 4.091175, 3.916413], [-0.282169, 0.0, 6.183788], [3.103669, 2.8215, 6.183788], [0.0, 0.0, 0.0], [2.8215, 2.8215, 0.0], [0.0, 0.0, 4.122525], [2.8215, 2.8215, 4.122525], [2.8215, 0.0, 2.061263], [0.0, 2.8215, 2.061263], [2.8215, 0.0, 6.183788], [0.0, 2.8215, 6.183788]]}, "structure_after_relaxing_A": {"symbols": ["O", "O", "O", "O", "O", "O", "O", "O", "O", "O", "O", "O", "In", "Sc", "Sc", "Sc", "La", "La", "La", "La"], "cell": [[5.643, 0.0, 0.0], [-0.0, 5.643, 0.0], [-0.010718, -0.00968, 8.291535]], "positions": [[1.144834, 1.701261, 7.833906], [3.929032, 1.151764, 0.467036], [1.703251, 4.481557, 7.824499], [4.487448, 3.93206, 0.457629], [0.552349, 0.159997, 2.117508], [2.273427, 2.979607, 2.076426], [1.152801, 1.664486, 4.583285], [3.972412, 1.150579, 3.715], [1.659871, 4.482742, 4.576535], [4.479481, 3.968834, 3.70825], [5.079934, -0.169677, 6.174027], [3.358855, 2.653714, 6.215109], [-0.0, -0.0, 0.0], [2.8215, 2.8215, 0.0], [-0.005359, -0.00484, 4.145767], [2.816141, 2.81666, 4.145767], [2.886012, -0.229878, 2.09417], [-0.066918, 2.593603, 2.090437], [2.74627, 0.220198, 6.197365], [0.056201, 3.039717, 6.201098]]}}], "superlattice": {"thicknesses_A": {"KTaO₃": 21.9, "LaSc₀.₇₅In₀.₂₅O₃": 26.9}, "atoms_held": [1, 3, 6, 8, 11, 14, 17, 20, 23, 26, 29, 31, 34, 36, 39, 42, 45, 48, 51, 53, 56, 59, 63, 66, 70, 73, 76, 79, 82, 85, 89, 92, 95, 98, 102, 105, 108, 111, 115, 118], "structure_before_relaxing_A": {"symbols": ["O", "O", "O", "O", "O", "O", "O", "O", "O", "O", "O", "O", "O", "O", "O", "O", "O", "O", "O", "O", "O", "O", "O", "O", "O", "O", "O", "O", "O", "O", "O", "O", "O", "Ta", "Ta", "Ta", "Ta", "Ta", "Ta", "Ta", "Ta", "Ta", "Ta", "Ta", "K", "K", "K", "K", "K", "K", "K", "K", "K", "K", "K", "O", "O", "O", "O", "O", "O", "O", "O", "O", "O", "O", "O", "O", "O", "O", "O", "O", "O", "O", "O", "O", "O", "O", "O", "O", "O", "O", "O", "O", "O", "O", "O", "O", "O", "O", "O", "O", "O", "O", "In", "In", "In", "Sc", "Sc", "Sc", "Sc", "Sc", "Sc", "Sc", "Sc", "Sc", "Sc", "La", "La", "La", "La", "La", "La", "La", "La", "La", "La", "La", "La", "La"], "cell": [[5.643, 0.0, 0.0], [0.0, 5.643, 0.0], [-0.034834, -0.03146, 48.89203]], "positions": [[1.375708, 1.379524, 48.891507], [1.410542, 1.410984, 7.979311], [1.410542, 1.410984, 15.959144], [4.232042, 1.410516, 7.980355], [4.232042, 1.410516, 15.960188], [1.376124, 4.201024, 48.891507], [1.410958, 4.232484, 7.979311], [1.410958, 4.232484, 15.959144], [4.232458, 4.232016, 7.980355], [4.232458, 4.232016, 15.960188], [0.000791, -5.2e-05, 1.994958], [0.000791, -5.2e-05, 9.974791], [0.000791, -5.2e-05, 17.954624], [2.820709, 2.821448, 1.994958], [2.820709, 2.821448, 9.974791], [2.820709, 2.821448, 17.954624], [1.410542, 1.410984, 3.990439], [1.410542, 1.410984, 11.970272], [1.410542, 1.410984, 19.950105], [4.232042, 1.410516, 3.989395], [4.232042, 1.410516, 11.969228], [4.232042, 1.410516, 19.949061], [1.410958, 4.232484, 3.990439], [1.410958, 4.232484, 11.970272], [1.410958, 4.232484, 19.950105], [4.232458, 4.232016, 3.989395], [4.232458, 4.232016, 11.969228], [4.232458, 4.232016, 19.949061], [-0.000791, 5.2e-05, 5.984875], [-0.000791, 5.2e-05, 13.964708], [2.822291, 2.821552, 5.984875], [2.822291, 2.821552, 13.964708], [2.822291, 2.821552, 21.944541], [-0.0, -0.0, -0.0], [-0.0, -0.0, 7.979833], [-0.0, -0.0, 15.959666], [2.8215, 2.8215, 7.979833], [2.8215, 2.8215, 15.959666], [-0.0, -0.0, 3.989917], [-0.0, -0.0, 11.96975], [-0.0, -0.0, 19.949583], [2.8215, 2.8215, 3.989917], [2.8215, 2.8215, 11.96975], [2.8215, 2.8215, 19.949583], [2.821659, -0.000217, 1.994958], [2.821659, -0.000217, 9.974791], [2.821659, -0.000217, 17.954624], [-0.000159, 2.821283, 1.994958], [-0.000159, 2.821283, 9.974791], [-0.000159, 2.821283, 17.954624], [2.821341, 0.000217, 5.984875], [2.821341, 0.000217, 13.964708], [0.000159, 2.821717, 5.984875], [0.000159, 2.821717, 13.964708], [0.000159, 2.821717, 21.944541], [1.152872, 1.708521, 23.559796], [1.142154, 1.698841, 31.851331], [1.131436, 1.689161, 40.142866], [3.926352, 1.149344, 24.484461], [3.915634, 1.139664, 32.775996], [3.904916, 1.129984, 41.067531], [3.929032, 1.151764, 0.467036], [1.711289, 4.488817, 23.550389], [1.700571, 4.479137, 31.841924], [1.689853, 4.469457, 40.133459], [4.484768, 3.92964, 24.475054], [4.47405, 3.91996, 32.766589], [4.463332, 3.91028, 41.058124], [4.487448, 3.93206, 0.457629], [0.549669, 0.157577, 26.134933], [0.538951, 0.147897, 34.426468], [0.528233, 0.138217, 42.718003], [2.270747, 2.977187, 26.093851], [2.260029, 2.967507, 34.385386], [2.249311, 2.957827, 42.676921], [1.150121, 1.662066, 28.60071], [1.139403, 1.652386, 36.892245], [1.128685, 1.642706, 45.18378], [3.969732, 1.148159, 27.732425], [3.959014, 1.138479, 36.02396], [3.948296, 1.128799, 44.315495], [1.657191, 4.480322, 28.59396], [1.646473, 4.470642, 36.885495], [1.635755, 4.460962, 45.17703], [4.476801, 3.966414, 27.725675], [4.466083, 3.956734, 36.01721], [4.455365, 3.947054, 44.308745], [5.087972, 5.480583, 21.899917], [5.077254, 5.470903, 30.191452], [5.066536, 5.461223, 38.482987], [5.055818, 5.451543, 46.774522], [3.356175, 2.651294, 30.232534], [3.345457, 2.641614, 38.524069], [3.334739, 2.631934, 46.815604], [-0.00268, -0.00242, 24.017425], [-0.013398, -0.0121, 32.30896], [-0.024116, -0.02178, 40.600495], [2.81882, 2.81908, 24.017425], [2.808102, 2.8094, 32.30896], [2.797384, 2.79972, 40.600495], [2.8215, 2.8215, 0.0], [-0.008039, -0.00726, 28.163192], [-0.018757, -0.01694, 36.454727], [-0.029475, -0.02662, 44.746262], [2.813461, 2.81424, 28.163192], [2.802743, 2.80456, 36.454727], [2.792025, 2.79488, 44.746262], [2.883332, 5.410702, 26.111595], [2.872614, 5.401022, 34.40313], [2.861896, 5.391342, 42.694665], [5.573402, 2.591183, 26.107862], [5.562684, 2.581503, 34.399397], [5.551966, 2.571823, 42.690932], [2.754308, 0.227458, 21.923255], [2.74359, 0.217778, 30.21479], [2.732872, 0.208098, 38.506325], [2.722154, 0.198418, 46.79786], [0.053521, 3.037297, 30.218523], [0.042803, 3.027617, 38.510058], [0.032085, 3.017937, 46.801593]]}, "structure_after_relaxing_A": {"symbols": ["O", "O", "O", "O", "O", "O", "O", "O", "O", "O", "O", "O", "O", "O", "O", "O", "O", "O", "O", "O", "O", "O", "O", "O", "O", "O", "O", "O", "O", "O", "O", "O", "O", "Ta", "Ta", "Ta", "Ta", "Ta", "Ta", "Ta", "Ta", "Ta", "Ta", "Ta", "K", "K", "K", "K", "K", "K", "K", "K", "K", "K", "K", "O", "O", "O", "O", "O", "O", "O", "O", "O", "O", "O", "O", "O", "O", "O", "O", "O", "O", "O", "O", "O", "O", "O", "O", "O", "O", "O", "O", "O", "O", "O", "O", "O", "O", "O", "O", "O", "O", "O", "In", "In", "In", "Sc", "Sc", "Sc", "Sc", "Sc", "Sc", "Sc", "Sc", "Sc", "Sc", "La", "La", "La", "La", "La", "La", "La", "La", "La", "La", "La", "La", "La"], "cell": [[5.643, 0.0, 0.0], [0.0, 5.643, 0.0], [-0.034834, -0.03146, 48.89203]], "positions": [[1.229091, 1.445969, 48.432436], [1.410542, 1.410984, 7.979311], [1.403589, 1.413821, 15.936081], [4.232042, 1.410516, 7.980355], [4.228968, 1.416165, 15.977936], [1.436148, 4.362944, 48.42408], [1.410958, 4.232484, 7.979311], [1.404505, 4.236444, 15.935407], [4.232458, 4.232016, 7.980355], [4.225903, 4.236843, 15.976858], [0.131533, 0.011518, 1.935381], [0.000791, -5.2e-05, 9.974791], [0.056925, -0.001766, 17.948237], [2.72436, 2.832179, 2.043934], [2.820709, 2.821448, 9.974791], [2.734225, 2.823344, 17.946198], [1.409022, 1.405371, 4.022295], [1.410542, 1.410984, 11.970272], [1.420604, 1.393824, 20.092129], [4.246379, 1.40753, 3.949505], [4.232042, 1.410516, 11.969228], [4.194784, 1.392244, 19.83465], [1.40704, 4.244217, 4.022939], [1.410958, 4.232484, 11.970272], [1.457415, 4.300098, 20.099417], [4.246171, 4.246003, 3.950092], [4.232458, 4.232016, 11.969228], [4.232349, 4.231978, 19.841479], [-0.014418, 0.002336, 5.979947], [-0.000791, 5.2e-05, 13.964708], [2.83732, 2.824032, 6.000532], [2.822291, 2.821552, 13.964708], [3.029817, 2.737055, 21.867502], [-0.045973, 0.021623, 0.005464], [0.0, 0.0, 7.979833], [-0.00127, 0.007075, 15.949326], [2.8215, 2.8215, 7.979833], [2.810028, 2.829104, 15.955946], [0.020027, -0.00666, 4.019019], [0.0, 0.0, 11.96975], [-0.033347, 0.072275, 19.944633], [2.823288, 2.813955, 3.950019], [2.8215, 2.8215, 11.96975], [2.837526, 2.909971, 19.957285], [2.843037, -0.00766, 1.996046], [2.821659, -0.000217, 9.974791], [2.807613, 0.024667, 17.920282], [-0.01496, 2.814701, 1.996058], [-0.000159, 2.821283, 9.974791], [-0.005754, 2.841051, 17.930221], [2.829359, -0.001121, 5.98611], [2.821341, 0.000217, 13.964708], [-6e-05, 2.820327, 5.985934], [0.000159, 2.821717, 13.964708], [0.020401, 2.91601, 22.033522], [1.290081, 1.590995, 23.761939], [1.142154, 1.698841, 31.851331], [1.128366, 1.690833, 40.148421], [3.965759, 1.111284, 24.312848], [3.915634, 1.139664, 32.775996], [3.903307, 1.132891, 41.081347], [4.155395, 1.268015, -0.022311], [1.859263, 4.558183, 23.714832], [1.700571, 4.479137, 31.841924], [1.690488, 4.473258, 40.138733], [4.500562, 3.932983, 24.529338], [4.47405, 3.91996, 32.766589], [4.460288, 3.912, 41.07137], [4.405654, 4.145906, -0.028818], [0.549195, 0.128689, 26.177743], [0.538951, 0.147897, 34.426468], [0.510901, 0.133447, 42.714668], [2.315295, 2.967333, 26.123086], [2.260029, 2.967507, 34.385386], [2.251097, 2.958976, 42.668305], [1.168994, 1.657296, 28.607885], [1.139403, 1.652386, 36.892245], [1.06989, 1.682046, 45.130269], [3.987146, 1.143599, 27.723833], [3.959014, 1.138479, 36.02396], [3.905516, 1.082293, 44.373363], [1.675046, 4.473411, 28.607788], [1.646473, 4.470642, 36.885495], [1.675487, 4.505966, 45.132031], [4.508123, 3.946267, 27.749344], [4.466083, 3.956734, 36.01721], [4.486897, 3.90631, 44.377452], [5.309177, 5.625887, 21.857407], [5.080956, 5.470606, 30.201211], [5.066536, 5.461223, 38.482987], [5.189864, 5.533695, 46.797145], [3.367809, 2.645435, 30.24373], [3.345457, 2.641614, 38.524069], [3.216172, 2.672234, 46.762351], [0.057746, -0.064424, 24.058578], [-0.013398, -0.0121, 32.30896], [-0.029763, -0.021692, 40.597387], [2.809921, 2.810228, 24.084237], [2.808102, 2.8094, 32.30896], [2.797972, 2.80052, 40.59544], [2.824576, 2.85731, -0.026012], [0.002674, -0.01634, 28.177006], [-0.018757, -0.01694, 36.454727], [-0.012827, -0.038421, 44.738317], [2.84132, 2.814741, 28.181504], [2.802743, 2.80456, 36.454727], [2.75868, 2.786027, 44.733523], [2.899885, 5.420382, 26.089317], [2.872614, 5.401022, 34.40313], [2.852181, 5.386711, 42.699428], [5.617538, 2.574451, 26.118573], [5.562684, 2.581503, 34.399397], [5.550077, 2.566041, 42.698654], [2.798075, 0.227965, 22.133022], [2.748952, 0.216506, 30.218128], [2.732872, 0.208098, 38.506325], [2.766012, 0.149655, 46.793026], [0.064301, 3.03658, 30.214483], [0.042803, 3.027617, 38.510058], [-0.053173, 2.941964, 46.801195]]}}, "run_times": ["r²SCAN relaxation of a strained layer in the DFT code, 4 runs (20 atoms): 20 to 149 s each on 16 vCPUs (AMD EPYC, Intel Xeon).", "r²SCAN bands and permittivity of a strained layer in the DFT code, 2 runs (20 atoms): 50 to 182 s each on 16 vCPUs (AMD EPYC, Intel Xeon).", "r²SCAN, HSE06, dielectric-dependent hybrid and spin–orbit levels of a strained layer in the DFT code, 2 runs (20 atoms): 105 to 301 s each on 16 vCPUs (AMD EPYC, Intel Xeon).", "r²SCAN relaxation of the superlattice (120 atoms): 1,249 s on 16 vCPUs (Intel Xeon)."]}